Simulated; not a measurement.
{"formula": "Pd2GaAs", "space_group": "P2_1/c", "property": "plasma frequency and Fermi velocity", "method": {"name": "r²SCAN", "program": "The DFT code and BoltzTraP2 26.3.1", "known_error": "In our tests on 28 metals, its plasma frequencies missed the measured ones by 13% in the median and were mostly too high, most of all in the magnets Fe and FeSn, at 1.7 and 2.6 times the measured."}, "notes": ["BoltzTraP2 interpolated the bands from 4378 irreducible k-points. The sums over the Fermi surface are at 300 K, without spin–orbit coupling. The plasma frequency is Drude's, unscreened. All electrons are taken to have one mean free path λ, which isn't calculated. Correlations that make electrons heavier are left out."], "values": {"plasma_frequency_eV": 3.79, "rms_fermi_velocity_1e5_m_per_s": 5.91, "resistivity_times_mean_free_path_1e-16_ohm_m2": 21.1, "lowest_plasma_frequency_eV": 3.33, "highest_plasma_frequency_eV": 4.09, "resistivity_times_mean_free_path_along_best_axis_1e-16_ohm_m2": 18.3, "resistivity_times_mean_free_path_along_worst_axis_1e-16_ohm_m2": 26.6}, "structure": {"cell": {"a": 7.223, "b": 6.247, "c": 5.773, "beta": 90.01}, "sites": [["Pd", "4e", 0.1201, 0.1946, 0.0032], ["Pd", "4e", 0.3749, 0.6888, 0.4942], ["Ga", "4e", 0.377, 0.0866, 0.3107], ["As", "4e", 0.1364, 0.5736, 0.1855]], "relaxed_in": "r²SCAN", "starting_structure": "a calculated one from the Alexandria database"}, "ground_state": {"method": "r²SCAN", "program": "dft", "energy_above_hull_meV_per_atom": 42, "magnetic_order": "none"}, "notes_on_the_results": {"notes": ["The plasma frequency is 4.09 eV at 18° from [101], 3.91 at 5° from [10−1] and 3.33 along b, with a root mean square of 3.79. On their own k-mesh, these sums have 0.26 states per eV and atom at the Fermi level.", "The resistivity times λ is 18.3 × 10⁻¹⁶ Ω m² at 24° from [101], 20.1 at 11° from [10−1] and 26.6 along b, with a harmonic mean of 21.1."]}, "run_times": {"this_property": ["r²SCAN single point with band energies, 15 runs (16 atoms, 160 k-points): from 24 s (bands at 91 k-points) to 1.9 min (bands at 730 k-points) on 16 vCPUs (Intel Xeon), summing to 16 min.", "BoltzTraP2, band interpolation and Boltzmann transport, 4 runs (16 atoms): from 5 s (7 bands, 91 irreducible k-points) to 11 s (8 bands, 1,632 irreducible k-points) on 4 vCPUs (AMD EPYC), summing to 26 s.", "BoltzTraP2, band interpolation and Boltzmann transport (16 atoms, 8 bands, 4,378 irreducible k-points): 37 s on 32 vCPUs (AMD EPYC).", "Together these used 4.5 vCPU-hours."]}}